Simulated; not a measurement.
{"formula": "Sc2Zr4N3S3", "space_group": "C2/c", "property": "Bader charges", "method": {"name": "r²SCAN, with Bader's analysis of the density", "program": "our DFT code", "known_error": "In our tests on over 100 crystals, our DFT code's and VASP's mean charges of an element differed by 0.01 e in the median, and by about 0.3 e at most, in perchlorates, where our DFT code's match a calculation with all the electrons."}, "notes": ["A Bader charge is not an oxidation state: in a salt it's usually smaller, and in an alloy it also counts how the atoms share the space.", "Our own script averages the atoms' charges, and gives any maximum of the density on a bond between two like atoms of a non-metal or metalloid to those atoms.", "Electrons between the atoms, as in an electride, count as an atom's unless the density has a maximum there."], "values": {"mean_charges_e": {"Sc": 1.67, "Zr": 1.74, "N": -1.99, "S": -1.44}, "mean_basin_volumes_Å3": {"Sc": 9.7, "Zr": 13.0, "N": 13.5, "S": 21.6}}, "structure": {"cell": {"a": 10.133, "b": 5.866, "c": 12.369, "beta": 105.79}, "sites": [["Sc", "8f", 0.0489, 0.0824, 0.8998], ["Zr", "8f", 0.1153, 0.4172, 0.0976], ["Zr", "8f", 0.2175, 0.4164, 0.4025], ["N", "4c", 0.25, 0.25, 0], ["N", "8f", 0.0807, 0.2408, 0.5002], ["S", "4e", 0, 0.5853, 0.25], ["S", "8f", 0.1658, 0.0831, 0.2499]], "relaxed_in": "r²SCAN", "starting_structure": "a calculated one from the Open Quantum Materials Database"}, "ground_state": {"method": "r²SCAN", "program": "our DFT code", "energy_above_hull_meV_per_atom": 57, "magnetic_order": "none"}, "run_times": {"this_property": ["Our DFT code, r²SCAN single point with Bader charges (24 atoms, 288 k-points): 69 s on 16 vCPUs (Intel Xeon)."]}}